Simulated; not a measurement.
{"formula": "FeSi", "space_group": "P2_13", "property": "a structure, formation energy and energy above competing phases from up to four learned potentials", "method": {"name": "a look by learned potentials, starting from the crystal as relaxed in r²SCAN", "program": "UPET 0.3.1; MACE 0.3.16; ASE 3.30", "run_in": "the learned potential PET-OMATPES", "as_run": ["Learned potentials relaxed the crystal again, with its symmetry kept, so the structure and all values here come from their relaxations and not from DFT's. They give no moments and no gap. This is PET-OMATPES's structure."], "in_general": "Up to four learned potentials, and not DFT, relax the crystal, its elements and its likeliest competing phases: PET-MAD 1.6 and PET-OMATPES, which learned r²SCAN, and PET-OMat and MACE-MPA-0, which learned PBE. The first that suits it gives the values. None has dispersion or tells magnetic orders apart. For nine in ten dense, nonmagnetic crystals, volume was within 1% of r²SCAN's, and energy above competing phases within 25 meV per atom. ASE relaxes each structure, and our own scripts compare their energies. A gas is taken as a solid, with a fixed correction to r²SCAN's gas in the potentials that learned that functional.", "caveats": ["In our tests against r²SCAN, PET-OMATPES's formation energies were typically 0.1 eV too high for each Fe (with a scatter of 0.15)."]}, "notes": ["potential | learned from | space group | volume (Å³ per atom) | formation energy (eV per atom) | height above the lowest mixture (meV per atom) | height above the formula's lowest other listed structure (meV per atom)", "In our tests against r²SCAN, PET-OMATPES's formation energies were typically 0.1 eV too high for each Fe (with a scatter of 0.15).", "Fixed settings of the potentials' relaxations of a crystal and its competing phases, unless a run says otherwise: BFGS moves the atoms and the cell together, in steps of up to 0.15 Å, until the forces are under 0.003 eV/Å or ten energies in a row lie within 0.04 meV per atom. It stops after 300 steps, or fewer in a cell of over 20 atoms, and has then settled only if its energy moved by under 2 meV per atom in the last fifth of those steps."], "values": {"volume_in_a_learned_potential_at_its_own_relaxed_structure_in_Å³_per_atom": 10.71, "formation_energy_in_a_learned_potential_at_its_own_relaxed_structures_in_eV_per_atom": -0.275, "energy_above_competing_phases_in_a_learned_potential_at_its_own_relaxed_structures_in_meV_per_atom": -28}, "structure": {"cell": {"a": 4.445}, "sites": [["Fe", "4a", 0.1109, 0.1109, 0.1109], ["Si", "4a", 0.4052, 0.4052, 0.4052]], "relaxed_in": "r²SCAN", "starting_structure": "a calculated one from the Materials Project"}, "notes_on_the_results": {"notes": ["Learned potentials relaxed the crystal again, with its symmetry kept, so the structure and all values here come from their relaxations and not from DFT's. They give no moments and no gap. This is PET-OMATPES's structure.", "Relaxed FeSi: space group P2_13, 8 atoms in the primitive cell, 10.71 Å³ per atom, 6.51 g/cm³", "{\"group\": \"P2_13\", \"cell\": {\"a\": 4.408}, \"sites\": [[\"Fe\", \"4a\", 0.1115, 0.1115, 0.1115], [\"Si\", \"4a\", 0.4067, 0.4067, 0.4067]]}", "Neighbours: Fe has 7 Si (1 at 2.25, 3 at 2.31 and 3 at 2.46 Å) and 6 Fe at 2.70 Å. Si has 7 Fe (1 at 2.25, 3 at 2.31 and 3 at 2.46 Å). The shortest Si–Si distance is 2.73 Å.", "PET-OMATPES | r²SCAN | P2_13 | 10.71 | −0.275 | −28 | −3", "PET-OMat | PBE | P2_13 | 10.99 | −0.514 | −104 | −21", "MACE-MPA-0 | PBE | P2_13 | 10.74 | −0.509 | −108 | 11", "Each potential's energies are on its own scale. It relaxed the elements too, and the listed phases that were likeliest to compete: 8 compounds of other formulas and one other structure of this formula. In PET-OMATPES the energy above these competing phases is −28 meV per atom, which is the height above the mixture. The crystal lies within 5 meV per atom of the lowest other listed structure in that potential, which counts as a tie.", "PET-MAD is left out, since it learned from calculations without spin. Given the above, the following numbers count as no result, and can be far off. PET-MAD gave a volume of 10.71 Å³ per atom, a formation energy of −0.795 eV per atom, a height of −163 meV per atom above the lowest mixture and a height of 5 meV per atom above the formula's lowest other listed structure.", "In PET-OMATPES and PET-MAD, the lowest mixture is 57% Fe₅Si₃ (from the Materials Project, space group P6_3/mcm) and 43% FeSi₂ (from the Materials Project, space group Cmce), by atoms. In PET-OMat and MACE-MPA-0, it is 50% Fe₂Si (from the Materials Project, space group P-3m1) and 50% FeSi₂ (from the Materials Project, space group Cmce), by atoms. In each potential, the formula's lowest other listed structure is FeSi (structure by analogy, space group Pm-3m).", "Relaxing the crystal took 5 steps in PET-OMATPES (from PET-OMat's result), 5 steps in PET-OMat and 6 steps in MACE-MPA-0."]}, "run_times": {"this_calculation": ["The learned potentials MACE-MPA-0, PET-MAD, PET-OMat and PET-OMATPES, relaxation in each, 14 runs: from 15 s (2 atoms) to 48 s (43 atoms) on 4 vCPUs, summing to 5.0 min."]}}